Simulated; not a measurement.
{"film": "amorphous In–Zn oxide (In:Zn = 1:2)", "defect": "an oxygen vacancy", "method": "Plane-wave PAW DFT in VASP 6.6.1, with the potentials In_d, Ga_d_GW, Zn, O and H, at 450 eV, in a periodic amorphous cell of about 72 metal atoms, made self-consistent at the one k-point (¼, ¼, ¼). Each run begins with a rough one in PBEsol, which in a charged cell gives a BRMIX warning, as it starts from neutral atoms. Every run is a single point at a structure that r²SCAN relaxed in our DFT code, in a cell that a learned potential had quenched. A defect's structure is a minimum from a search about one site. It needn't be the lowest there, nor its charge the stable one. The cell has one defect for about 100 O, and a uniform background cancels any charge. Its O are matched to the perfect film's by the least movement, which also names any vacant site, and a distance from the defect is from the nearest of that site and its H. r²SCAN and LAK are meta-GGAs, and HSE06 is a screened hybrid. A shift is a core electron's binding energy, as XPS sees it, less its element's mean in the perfect cell. An initial-state shift has no hole, and is that of the depth of r²SCAN's 1s level, for the metals too. A shift with the hole comes from the cost in total energy of taking an electron from one atom's O 1s, In 3d, Ga 2p or Zn 2p shell and out of the cell, while the valence electrons relax, without spin, and the atoms and the other core electrons are held. That cost less the 1s level's depth is set against its mean over eight O, or two atoms of that metal, drawn at random from the perfect cell, and the difference is added to the initial-state shift. A defect's cell is aligned with the perfect one on the levels of the half of the atoms that lie furthest from the defect. The atoms described are any hydroxyl's O, the nearest metal to any H on metal and, where electrons are trapped, the nearby metal or pair of metals whose spheres gain most s electrons in r²SCAN. Beside an H, those must also match the metals that hold the electrons in our DFT code. If that leaves no O or no metal, the most changed one is added, which is that within 4 Å whose 1s level the defect moves most, up or down. In, Ga and Zn count as bonded to O within 2.65, 2.35 and 2.5 Å, and to H within 2.45, 2.2 and 2.25, and H to O within 1.3.", "film's_making": "The film is modelled by 7 cubic, periodic and stoichiometric cells of 156 atoms, with no surface and no hydrogen of their own. A learned potential cooled each from a melt, at 10 K/ps from 1,900 to 700 K, at no pressure. 1 more of this film's cells was dropped for beginning to crystallise. r²SCAN relaxed the cells to zero pressure, though a cube keeps a shear stress of about 1 GPa, and aged them: it put a vacancy (neutral, and +2) or a proton at each O, or a hydride beside each metal atom, relaxed, undid that and relaxed again, and kept any form that was over 0.04 eV lower with no O–O or metal–metal bond. A wider search can still find lower ones. A sputtered or ALD film isn't made so, and its structure may differ.", "known_errors": "An initial-state shift can have the wrong sign beside a defect: in our first 450 or so defects, r²SCAN's hole added 0.4 to 1.0 eV at a hydroxyl, and took 0.3 to 1.0 eV from a metal with trapped electrons, 0.2 ± 0.1 from a hydride's metal and 0.1 ± 0.2 from an O beside a vacancy. Beside a charged defect that was alone, with no free carriers, the shifts would be roughly 0.2 eV higher for each positive charge and lower for each negative one, which can be 100% of them, and that isn't added. The few drawn atoms leave the zero of the shifts with a hole unsure by about 0.04 eV, or 8% of a shift of 0.5 eV. In five defects' cells, a cutoff of 600 eV or four k-points moved r²SCAN's shifts by at most 0.01 eV, or 2% of their mean size. Between gases, such shifts were within about 5% of those of PySCF with all electrons, though each metal had only two or three gases. No larger cell was tried, and no second code has repeated a film.", "lab_check": "Against hydroxyls' measured O 1s shifts in eight crystalline hydroxides and oxyhydroxides, r²SCAN's were 14% (0.16 eV) off on average, mostly too small, which passes our bar of 25%. LAK's and HSE06's were 12% off. In amorphous InGaZnO₄, ZnGa₂O₄ and ZnAl₂O₄, seven separations of O 1s from a metal's line, less the same in that metal's own oxide, were 92% (0.23 eV) off in r²SCAN, which misses that bar, though the sources themselves scatter by 0.1 to 0.3 eV. The shifts of metal–metal bonds in GaSe and InSe had the right sign and were 33% too small, but are too few for a test. No shift at a vacancy or a hydride was checked.", "series": "XPS shifts: oxygen vacancies in amorphous In–Zn oxide (In:Zn = 1:2)", "cell": {"name": "cell 6, site 135", "atoms_with_no_defect": "In24 Zn48 O84", "side_Å": 12.61, "film's_density_g/cm³": 6.17}, "charge": "+2", "metals_about_the_vacant_site_in_the_perfect_film": "InZn3", "atoms_within_4_Å_of_the_defect_or_described_below,_by_their_numbers_in_this_cell,_xyz_in_Å": "the vacant site: 0.00 0.00 0.00; Zn 52: 0.37 1.82 1.33; O 133: -1.46 -1.08 -1.63; In 7: -1.41 -1.99 0.22; O 119: -1.52 -0.95 2.01; Zn 43: 2.03 -1.85 0.20; O 99: 1.80 2.14 0.24; O 141: 0.47 -2.76 0.71; Zn 35: -2.37 0.69 -1.61; Zn 27: -2.19 0.87 1.87; O 76: -1.40 2.57 1.21; O 80: -3.19 0.67 0.10; O 153: 1.06 0.58 -3.06; O 89: 0.22 1.11 3.11; O 85: 2.90 -1.03 -1.25; In 22: 2.80 1.00 -1.69; Zn 66: -0.12 -0.80 3.47; In 13: -0.11 -1.09 -3.40; O 136: 0.72 -2.74 -2.43; O 147: -1.65 1.98 -2.85", "about_this_form": ["A wider search in r²SCAN has since found a lower form at this site and charge."], "atoms": [{"line": "O 1s of atom 89", "is": "the most changed O within 4 Å", "neighbours_(and_how_many_O_each_metal_has)": "Zn at 1.92 Å (3 O), Zn at 1.93 Å (4 O), Zn at 1.97 Å (4 O), Zn at 2.13 Å (5 O)", "from_the_defect_Å": 3.31, "in_the_perfect_film": "Zn at 1.93 Å (4 O), Zn at 1.94 Å (4 O), Zn at 1.99 Å (4 O), Zn at 2.00 Å (4 O)", "moved_from_there_Å": 0.14, "initial-state_shift_in_r²SCAN_eV": 0.46, "of_which_the_change_from_the_perfect_film_eV": 0.75, "shift_with_the_hole_eV": {"r²SCAN": 0.5, "LAK": 0.49, "HSE06": 0.5}}, {"line": "Zn 2p of atom 52", "is": "the most changed metal within 4 Å", "neighbours": "O at 1.83, 1.92 and 1.93 Å; nearest metal Zn at 2.78 Å", "from_the_defect_Å": 2.28, "in_the_perfect_film": "O at 1.90, 1.94, 1.99 and 2.03 Å; nearest metal Zn at 2.71 Å", "moved_from_there_Å": 0.41, "initial-state_shift_in_r²SCAN_eV": 1.13, "of_which_the_change_from_the_perfect_film_eV": 1.4, "shift_with_the_hole_eV": {"r²SCAN": 0.89, "LAK": 0.87, "HSE06": 0.97}}], "other_atoms_within_4_Å": {"columns": "the atom (and its neighbours), its distance from the defect in Å, its initial-state shift in r²SCAN, and the change in that from the perfect film, in eV", "rows": ["O 133 (In2Zn2) 2.44 0.48 0.45", "In 7 (4 O, was 5 O) 2.44 0.63 0.49", "O 119 (In2Zn2) 2.69 0.63 0.57", "Zn 43 (4 O) 2.75 0.53 0.37", "O 99 (In2Zn2, was InZn2) 2.81 0.52 0.74", "O 141 (InZn3) 2.89 0.72 0.52", "Zn 35 (4 O) 2.95 0.28 -0.01", "Zn 27 (4 O) 3.01 0.80 0.57", "O 76 (Zn4) 3.17 0.29 0.55", "O 80 (Zn4) 3.26 0.40 0.35", "O 153 (In3Zn) 3.29 0.00 0.10", "O 85 (In2Zn2) 3.32 0.01 0.17", "In 22 (6 O, was 5 O) 3.42 -0.08 -0.01", "Zn 66 (4 O) 3.56 0.10 0.35", "In 13 (5 O) 3.57 0.10 0.15", "O 136 (In2Zn2) 3.73 -0.08 0.13", "O 147 (InZn3) 3.84 0.35 -0.15"]}, "initial-state_shifts_in_r²SCAN_of_the_cell's_83_O": {"mean_change_from_the_perfect_film_of_the_11_within_4_Å_eV": 0.38, "greatest_eV": {"here": 0.75, "at_the_same_sites_in_the_perfect_film": 0.61}, "number_over_+0.8_eV": {"here": 0, "at_the_same_sites_in_the_perfect_film": 0}}, "rough_addition_to_the_shifts_beside_the_defect_if_it_were_alone,_with_no_background_or_free_carriers,_as_a_point_charge_in_the_film's_calculated_static_permittivity_eV": 0.38, "mean_seconds_for_one_hole_on_16_vCPUs,_with_the_last_two_starting_from_r²SCAN's_orbitals": {"the start in PBEsol": 254, "r²SCAN": 432, "LAK": 582, "HSE06": 2206}, "run_times": ["r²SCAN ground state, with core levels and field gradients, in VASP, 2 runs (155 to 156 atoms): 397 to 717 s each on 16 vCPUs (AMD EPYC).", "single points with a core hole in r²SCAN, then LAK, then HSE06, in VASP, 2 runs (155 atoms): 3,378 to 3,576 s each on 16 vCPUs (AMD EPYC, Intel Xeon).", "LAK ground state, with core levels and field gradients, in VASP (155 atoms): 773 s on 16 vCPUs (AMD EPYC).", "HSE06 ground state, with core levels and field gradients, in VASP (155 atoms): 2,730 s on 16 vCPUs (AMD EPYC)."]}